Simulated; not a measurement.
{"formula": "Cs2WCl4F2", "space_group": "C2/m", "property": "effective masses", "method": {"name": "r²SCAN+U+rVV10 without spin–orbit coupling or phonons, as the bare bands' conductivity masses, averaged over each edge's carriers at 300 K", "program": "The DFT code and BoltzTraP2 26.3.1"}, "notes": ["A carrier's mass is the harmonic mean over directions.", "The distance to the next band is the least at one k-point, among the states within 0.1 eV of the edge.", "The masses are averaged over magnetic domains.", "Spin–orbit coupling on its heavy atoms can change the masses markedly.", "The moments are held in their order, which a real crystal may have lost at 300 K. Another order, even of nearly the same energy, can halve or double a heavy mass.", "Values are capped at 50 mₑ. A heavier mass is only rough, and the interpolation's noise can make it far too light.", "These masses can depend strongly on the U, and with the same U two codes differed by a quarter in one of our tests. Real carriers in such a crystal may hop as small polarons, which are left out.", "The remaining notes are on the crystal's structure and ground state.", "The magnetic orders were compared without spin–orbit coupling, which is strong on W, and can change which is lowest.", "r²SCAN+U+rVV10 can choose the wrong magnetic order, or give one to a crystal that really has none."], "caution": "Some of these results are doubtful; see the notes after them.", "structure": {"cell": {"a": 11.755, "b": 7.087, "c": 5.804, "beta": 100.88}, "sites": [["Cs", "4i", 0.3319, 0, 0.6709], ["W", "2a", 0, 0, 0], ["Cl", "8j", 0.093, 0.2409, 0.8063], ["F", "4i", 0.1325, 0, 0.2568]], "relaxed_in": "r²SCAN+U+rVV10 (U = 3 eV on W)", "starting_structure": "a calculated one from the Alexandria database"}, "values": {"electron_mass_mₑ": 29, "electron_masses_by_direction_mₑ": {"along a": 14, "along b": 37, "normal to the ab plane": "over 50"}, "electron_density_of_states_mass_mₑ": 15, "effective_density_of_conduction_states_at_300_K_per_cm3": 1.5e+21, "distance_to_the_next_conduction_band_of_its_spin_eV": 0.96, "hole_mass_mₑ": 21, "hole_masses_by_direction_mₑ": {"along a": 9.8, "along b": 25, "normal to the ab plane": "over 50"}, "hole_density_of_states_mass_mₑ": 14, "effective_density_of_valence_states_at_300_K_per_cm3": 1.3e+21, "distance_to_the_next_valence_band_of_its_spin_eV": 0.42}, "ground_state": {"method": "r²SCAN+U+rVV10", "program": "dft", "energy_above_hull_meV_per_atom": 11, "magnetic_order": "antiferromagnetic"}, "notes_on_the_results": {"notes": ["Electrons: 13.9 mₑ along a, 36.6 along b and 260 normal to the ab plane, with a harmonic mean of 29.1. Their density-of-states mass, with all bands and valleys, is 15.4 mₑ. At the edge's own wavevector, the next band of its spin lies 0.96 eV higher. Among the states within 0.1 eV of the edge, that vertical distance is no smaller.", "Holes: 9.83 mₑ along a, 25.3 along b and 370 normal to the ab plane, with a harmonic mean of 20.8. Their density-of-states mass, with all bands and valleys, is 14.2 mₑ. At the edge's own wavevector, the next band of its spin lies 0.56 eV lower. Among the states within 0.1 eV of the edge, that vertical distance falls to about 0.42 eV.", "The magnetic cell is twice as large as the crystal's primitive cell. That folds the bands, so the next band can be the same one, brought from another wavevector.", "The remaining notes are on the crystal's structure and ground state.", "The gap in r²SCAN+U+rVV10 may be too narrow, but a U on Mo or W can also open a gap in a crystal that is really a metal."], "on_the_method": {"known_error": "We have no test on magnets or on bands as narrow as its electrons' and holes', whose masses depend strongly on the functional and the U, and whose real carriers often hop as small polarons."}}, "run_times": {"this_property": ["r²SCAN+U+rVV10 single point with band energies, 4 runs (18 atoms, 90 k-points, spin-polarised): from 46 s (bands at 62 k-points) to 75 s (bands at 320 k-points) on 16 vCPUs (Intel Xeon), summing to 4.3 min.", "BoltzTraP2, band interpolation and Boltzmann transport (18 atoms, 4 bands, 122 irreducible k-points): 3 s on 4 vCPUs (AMD EPYC).", "Together these used 68 vCPU-minutes."]}}